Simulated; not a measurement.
{"film": "amorphous In–Zn oxide (In:Zn = 1:5)", "defect": "an added H₂ molecule", "series": "H₂ molecules in amorphous In–Zn oxide (In:Zn = 1:5), from site to site", "method": "Plane-wave PAW DFT in our DFT code, at the one k-point (¼, ¼, ¼) and at the film's own fixed lattice. r²SCAN found the structures, with the middle of a smooth cutoff at 330 eV in the searches and then at 540 eV. HSE06, DD-PBE0 and HISS are single points at those structures, at 510 eV. DD-PBE0 has 1/ε∞ = 0.253 of exact exchange, by the film's calculated ε∞, and HISS is a double range-separated hybrid. An even number of electrons was relaxed without spin, and then tested for a lower magnetic state in r²SCAN, but in the hybrids only at saddles with a narrow gap. \"HSE06, relaxed\" is no single point, but has each structure converged again in HSE06. At each charge DFT relaxed starting structures about the site, and for a full shell that stayed there a learned potential proposed more. The lowest form at the site was taken, which needn't be the lowest in the cell. Where hops were searched, it then settled, step by step, into any lower minimum that it reaches with its electrons kept, either over less than 0.2 eV or, if that minimum is no hop away, by a way no higher than its lowest hop. Values are for the settled form unless they say otherwise. Only intact H₂ was searched, and a split pair may lie lower. Its turning is treated as a harmonic vibration, which is crude in a wide void. A formation energy has the Fermi level at the conduction edge, counts O from ½O₂ and H from ½H₂ at rest, and has Kumagai and Oba's correction for a charge's images. A level (q/q′) is the Fermi level at which those charges tie. Levels are counted from the same method's conduction edge in the perfect cell, with its atoms at rest, so a negative one is in the gap and a positive one in the band. That edge is at Γ, from a 2×2×2 mesh. Electrons that spread over more than a quarter of the atoms are the band's, and give no value. Atoms' shares and charges, lengths and harmonic wavenumbers are r²SCAN's. A free energy adds the ideal gas and three modes for each atom that comes or goes, and no other change in the film's vibrations or edges. To see whether the glass itself had relaxed, each full shell's form was undone, with any missing O put back in the best of up to 25 holes. A form one hop away wasn't, and may include such a gain. It's the end of one of the lowest few hops, and others may end lower. In, Ga and Zn count as bonded to O within 2.65, 2.35 and 2.5 Å, and to H within 2.45, 2.2 and 2.25. A bond to O is broken or made if it passes that by 0.15 Å on both sides. Coordinates are in Å from the O, the vacant site, the H or the middle of two H.", "film's_making": "The film is modelled by 6 cubic, periodic and stoichiometric cells of 150 atoms, with no surface and no hydrogen of their own. A learned potential cooled each from a melt, at 30 K/ps from 1,900 to 700 K, at no pressure. Most compositions were cooled more slowly, but those like this one then tend to crystallise. 2 more of this film's cells were dropped for beginning to crystallise. r²SCAN relaxed the cells to zero pressure, though a cube keeps a shear stress of about 1 GPa, and aged them: it put a vacancy (neutral, and +2) or a proton at each O, or a hydride beside each metal atom, relaxed, undid that and relaxed again, and kept any form that was over 0.04 eV lower with no O–O or metal–metal bond. A wider search can still find lower ones. A sputtered or ALD film isn't made so, and its structure may differ.", "known_errors": "At 34 sites r²SCAN's search was repeated with twice the effort and another seed. Of their 60 forms, 49 kept their energy within 0.05 eV. Seven came out lower, by up to 0.4 eV (about 30% of r²SCAN's gap), and four higher, by up to 0.75. Forms in five compositions were relaxed again in cells eight times as large, in r²SCAN at the lower cutoff and with no new search. Some bare vacancies then gave their electrons to the band, and fell by 0.4 to 1.5 eV (30% of r²SCAN's gap or more), so the small cell can hold forms that a film wouldn't. They were all three neutral ones whose filled level lay within 0.3 eV of the conduction edge, three of 13 from there to 0.7, and seven of nine at +1 within 0.6, but none of 13 deeper forms. With electrons kept at the defect, 39 levels moved by 0.05 eV (root mean square; 4% of that gap), and 81 formation energies by 0.06, but 20 others, in which more than five atoms move over 0.5 Å, by 0.18 (15%). At the same structures, 16 r²SCAN levels differed in VASP by 0.04 eV, and 40 formation energies by 0.07 (root mean squares; 3 and 5% of the gap). From each method's conduction edge, 29 levels lay on average 0.57 eV higher in r²SCAN than in the RPA with G₀W₀'s edge, and 0.40 higher in HSE06 (19 and 14% of G₀W₀'s gap). DD-PBE0's and HISS's differed from the RPA's by 2 and 5% of it (root mean squares), though their gaps are 17% wider.", "lab_check": "We found no measured energy of H₂ in such a film, so that is unchecked. In crystalline ZnO, r²SCAN's harmonic H–H stretch was 1.4% under the one that measured lines imply.", "cell": {"atoms": "In12 Zn60 O78", "side_Å": 12.24, "film's_density_g/cm³": 5.92}, "site": "cell 2, site 92, an O that was chosen beside its cell's widest void", "cell's_gap_eV": {"r²SCAN": 0.86, "HSE06": 1.95, "DD-PBE0": 2.67, "HISS": 2.81, "HSE06, relaxed": 1.99}, "charges": [{"charge": "0", "starting_structures": "33, of which 10 went to another place or bonding", "hydrogen_is": "H₂", "hydrogen": [{"nearest_O_Å": 2.057, "other_H_Å": 0.747, "Bader_charge_e": -0.02}, {"nearest_O_Å": 2.059, "other_H_Å": 0.747, "Bader_charge_e": -0.02}], "from_the_chosen_site_Å": 2.58, "film's_change": {"furthest_move": "O by 0.11 Å"}, "atoms_within_3.5_Å_xyz": "H -0.20 -0.29 0.14; H 0.20 0.29 -0.14; O 1.94 1.37 -0.08; O -1.02 -2.12 0.57; Zn 0.74 1.68 1.62; Zn -0.09 -2.35 -1.22; O -2.17 0.59 -1.41; Zn 2.49 -0.33 -1.05; Zn -0.15 -1.52 2.27; O -0.44 2.73 0.44; O 1.76 -2.07 -0.72; In -2.62 -1.08 -0.19; O 0.78 0.17 2.82; Zn -0.78 0.63 -2.75; Zn -2.19 1.95 0.23; O -2.69 0.45 1.39; O -0.56 -1.29 -2.80; In 0.89 2.87 -1.19", "H's_wavenumbers_cm⁻¹": [4260, 715, 541, 442, 340, 210], "formation_energy_eV": {"r²SCAN": 0.48, "HSE06": 0.59, "DD-PBE0": 0.58, "HISS": 0.52, "HSE06, relaxed": 0.6}, "to_add_for_a_free_energy_eV": {"for its H, against 0.05 bar of H₂": {"100 °C": 0.6, "250 °C": 0.81, "400 °C": 1.01}}}], "note_on_the_runs": "A run of rough relaxations has up to four, with the time of all and the steps of the longest.", "run_times": ["rough r²SCAN relaxations of a search, in our DFT code, 11 runs (150 to 152 atoms): 54 to 1,026 s each on 4 vCPUs (AMD EPYC, Intel Xeon).", "relaxations with a learned potential, and not DFT (152 atoms): 4 s on one shared H100.", "r²SCAN relaxation and single point, in our DFT code, 2 runs (150 to 152 atoms): 131 to 249 s each on 8 vCPUs (Intel Xeon).", "single points in HSE06, DD-PBE0, HISS, with the search for lower states, in our DFT code, 2 runs (150 to 152 atoms): 39 to 47 s each on one H100.", "HSE06 relaxation and single point, in our DFT code, 2 runs (150 to 152 atoms): 23 to 25 s each on one H100.", "r²SCAN force constants by finite differences, in our DFT code (152 atoms): 291 s on 8 vCPUs (Intel Xeon).", "the molecule H₂ in each method, in our DFT code (2 atoms): 64 s on one H200.", "single points in r²SCAN, HSE06, DD-PBE0, HISS, with the search for lower states, in our DFT code (150 atoms): 101 s on one H100.", "single points in HSE06, with the search for lower states, in our DFT code (150 atoms): 36 s on one H100."]}